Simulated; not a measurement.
{"formula": "Tl2VBrCl5", "space_group": "Imm2", "property": "magnetic ground state among collinear orders", "method": {"name": "r²SCAN+U+rVV10 (U = 1 eV on V)", "program": "dft", "known_error": "On oxides and halides with a U in our tests, it told rightly whether a magnet has a net moment or is an antiferromagnet in 158 of 184, missed measured ordered moments by 0.3 μB on average, and gave an order to 10 of 11 that really have none. Its competing phases and elements may have used any of our builds. Put on one zero, their energies agreed within 0.13 meV per atom in nine of ten, but about one magnetic run in fifty ended in another state."}, "notes": ["The moments are spins alone, and a site's is that within a sphere whose radius is about 0.4 of its atom's shortest bond.", "The values with spin–orbit coupling rest on a further run, with no atom moved and the spins started along c. All the others leave it out.", "In our tests on five chlorides and bromides, the gap in r²SCAN with a U was up to 1.5 eV too narrow.", "A U can give moments to a compound with one d electron that really has none, as it does the metal SrVO₃, and VO₂, whose ions really pair.", "With a U, an order of the d orbitals can distort a crystal far more than it really does."], "caution": "Some of these results are doubtful; see the notes after them.", "values": {"magnetic_order": "antiferromagnetic", "kind_of_order_is_decided_in_this_method": true, "net_moment_μB_per_formula_unit": 0.0, "site_moments_μB": {"V": [0.98, -0.98]}, "with_spin_orbit": {"sizes_of_spin_moments_μB": {"V": 0.98}}, "without_it_on_the_same_k_points": {"sizes_of_spin_moments_μB": {"V": 0.98}}, "list_of_orders": [{"order": "the ground state's order (spins opposed in none of the V–V pairs at 6.81 Å and all at 6.94 Å)", "energy_meV_per_magnetic_atom": -1.7}, {"order": "spins opposed in all of the V–V pairs at 6.81 Å and half at 6.94 Å", "energy_meV_per_magnetic_atom": -1.3}, {"order": "spins opposed in half of the V–V pairs at 6.81 Å and half at 6.94 Å", "energy_meV_per_magnetic_atom": -1.1}, {"order": "parallel spins", "energy_meV_per_magnetic_atom": 0}]}, "structure": {"cell": {"a": 6.805, "b": 6.809, "c": 10.008}, "sites": [["Tl", "2a", 0, 0, 0], ["Tl", "2a", 0, 0, 0.4942], ["V", "2b", 0, 0.5, 0.7448], ["Br", "2b", 0, 0.5, 0.9951], ["Cl", "2b", 0, 0.5, 0.5115], ["Cl", "8e", 0.2401, 0.2625, 0.7479]], "relaxed_in": "r²SCAN+U+rVV10 (U = 1 eV on V)", "starting_structure": "a calculated one from the Alexandria database"}, "ground_state": {"method": "r²SCAN+U+rVV10", "program": "dft", "energy_above_hull_meV_per_atom": 18}, "notes_on_the_results": {"notes": ["By their coarse meshes of k-points, the list's energies can be several meV off.", "The crystal's structure is within 0.1 Å of space group I4mm.", "The crystal's relaxation began in space group I4mm with 9 atoms in the primitive cell, and didn't keep that symmetry.", "Spins are parallel out to 6.81 Å, and opposed in all of the V–V pairs at 6.94 Å and in none at 9.63 Å. The spins form alternating (001) layers, 5.0 Å apart. With its spins parallel, the net moment is 1.00 μB per formula unit, which counts the spin outside the spheres too.", "This is the lowest state found from six collinear starts. The list's distances and energies, per V, are from rougher runs with fewer k-points, on the structure relaxed from parallel spins. With the full k-points, and relaxed only where that promised a gain, this state lies 1.7 meV per V below parallel spins. Relaxing this order promised next to no gain, so its structure is the one to which the parallel start relaxed. The list leaves out the state without moments, which lies at +788.", "The electrons with a U may settle in several states, and this is the lowest that a search found in this cell. The orbitals with a U have less symmetry than the starting structure, and the atoms were free to follow. A run that starts from free atoms' orbitals, with high parallel spins, ends instead in a metal. That lies 26 meV per atom above the lowest state that a search of the orbitals finds, with both on a starting guess that a learned potential had relaxed and DFT hadn't."]}}